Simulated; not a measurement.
{"formula": "NiPt3Sn", "space_group": "Pnma", "property": "Mössbauer parameters", "of": {"nucleus": "119Sn"}, "method": {"name": "r²SCAN", "program": "dft", "known_error": "In our tests its isomer shifts missed 27 measured ones by 0.12 mm/s on average, and its splittings were typically a quarter off, and too large for tin(II)."}, "notes": ["The parameters are for atoms at rest. Velocities are for the γ ray of 23.87 keV. The splitting has the sign of eQVzz, for the excited level's tabulated quadrupole moment Q of −132 mb (Stone, IAEA, INDC(NDS)-0833, 2021).", "The hyperfine field rests on the calculated magnetic order, leaves out its orbital and dipolar parts, and isn't given as a value. At Sb in Pd₂MnSb it was 15% too large (Phys. Rev. C 13, OSTI 7362589).", "The isomer shift is against CaSnO₃ or SnO₂, from the density at the nucleus by a straight line that is fitted to the measured shifts of 27 sites. How well it ranks similar crystals hasn't been tested.", "Spin–orbit coupling is left out, which can move the gradients at and beside Pt and Sn. In our tests it moved some heavy elements' by next to nothing, and Bi's in Bi₂Se₃ by over half.", "The gradients are those of the magnetic state, whose order, uneven filling of the orbitals or slight distortion can give a site a gradient or an asymmetry that the structure's symmetry forbids.", "The remaining notes are on the crystal's structure and ground state.", "r²SCAN can give a metal moments that are too large, or that the real one lacks, and can choose the wrong order."], "caution": "The crystal's structure or ground state is in some doubt; see the notes after the results.", "values": {"sites": {"Sn": {"isomer_shift_mm_per_s": 1.32, "quadrupole_splitting_mm_per_s": 0.38, "Vzz_1e21_V_per_m2": -4.59, "asymmetry": 0.22, "Vzz_axis": "at 32° to its shortest bond (to Pt)", "contact_hyperfine_field_T": null}}}, "structure": {"cell": {"a": 5.59, "b": 3.972, "c": 13.859}, "sites": [["Ni", "4c", 0.1227, 0.25, 0.0482], ["Pt", "4c", 0.093, 0.25, 0.8608], ["Pt", "4c", 0.1527, 0.25, 0.4575], ["Pt", "4c", 0.168, 0.25, 0.2411], ["Sn", "4c", 0.0868, 0.25, 0.6483]], "relaxed_in": "r²SCAN", "starting_structure": "a calculated one from the Alexandria database"}, "ground_state": {"method": "r²SCAN", "program": "dft", "energy_above_hull_meV_per_atom": 41, "magnetic_order": "ferromagnetic", "kind_of_order_is_decided_in_this_method": false}, "notes_on_the_results": {"notes": ["At Sn the calculation gives a contact hyperfine field of +3.2 T, counted as positive along the crystal's net spin moment.", "By Löwdin's projections, Sn's valence shell holds 1.41 s and 2.74 p electrons, of which the p orbital along the axis of Vzz holds 0.95 electrons, and the two across it 0.90 each on average. These counts move charge from anions to cations, so they compare only between sites with like neighbours, and to about 0.03 electron. In our tests an imbalance of under 0.2 electron followed the gradient poorly. In a few test crystals an s electron was worth about +3.6 mm/s of shift, and a p electron −0.4.", "The remaining notes are on the crystal's structure and ground state.", "The magnetic order is undecided, since the lowest states are too close to rank with confidence.", "A non-collinear magnetic order, of which none was calculated, is likely to be lower."]}, "run_times": {"this_property": ["r²SCAN single point with electric field gradients, 2 runs (20 atoms, spin-polarised): 4.2 min (294 k-points) and 5.9 min (576 k-points) on 16 vCPUs (Intel Xeon).", "r²SCAN single point (20 atoms, 320 k-points, spin-polarised): 5.0 min on 16 vCPUs (Intel Xeon).", "Together these used 4.0 vCPU-hours."]}}